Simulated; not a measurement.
{"formula": "SrCu3Rh4O12", "space_group": "Im-3", "property": "magnetocrystalline anisotropy and orbital moments", "method": {"name": "r²SCAN with spin–orbit coupling, by second variation with a local stand-in for r²SCAN's exchange–correlation kernel in the spins' response", "program": "dft", "known_error": "On 20 ferromagnetic metals in our tests, given their measured structures and orders, it had the measured easy direction for 15 and the anisotropy constant within a factor of two for 10, but another order can reverse its sign."}, "notes": ["These values belong to the calculated collinear order, which may well not be the real one, and another order would have others.", "The finest k-mesh has 216 points, with 120 empty bands and a smearing of 0.1 eV.", "By its cubic symmetry the crystal has no anisotropy of second order.", "The remaining notes are on the crystal's structure and ground state.", "r²SCAN+U can choose the wrong magnetic order, or give one to a crystal that really has none."], "caution": "The crystal's structure or ground state is in some doubt; see the notes after the results.", "structure": {"cell": {"a": 7.462}, "sites": [["Sr", "2a", 0, 0, 0], ["Cu", "6b", 0, 0.5, 0.5], ["Rh", "8c", 0.25, 0.25, 0.25], ["O", "24g", 0, 0.1772, 0.3097]], "relaxed_in": "r²SCAN+U (U = 3 eV on Cu)", "starting_structure": "a calculated one from the Alexandria database"}, "values": {"anisotropy_constant_MJ_per_m3": null}, "ground_state": {"method": "r²SCAN+U", "program": "dft", "energy_above_hull_meV_per_atom": 17, "magnetic_order": "ferromagnetic", "kind_of_order_is_decided_in_this_method": false}, "notes_on_the_results": {"notes": ["None of the figures below is given as a value, since it is an oxide or a halide that comes out as a metal, which is often false and then spoils the anisotropy.", "Spin–orbit coupling is added to the collinear state by second variation. In r²SCAN the spin moments within atomic spheres are Cu 0.39, Rh 0.35, O 0.13 μB. This calculation leaves out the U, so its moments and gap differ from the ground state's. The net spin moment gives μ₀M = 0.25 T.", "Orbital moments within atomic spheres, in second variation, with the spins along a, and positive where parallel to the atom's spin: Cu 0.026; Rh 0.035; O 0.003 μB.", "The remaining notes are on the crystal's structure and ground state.", "The magnetic order is undecided, since the lowest states are too close to rank with confidence.", "The Rh ions lie on a symmetry axis and, by a rough count from the net moment, may have their d level partly filled, and no run started from a Jahn–Teller distortion that alternates from ion to ion. So r²SCAN+U could have missed a gap that needs such a distortion, or an order of the orbitals or charges.", "The crystal comes out as a metal with its U, which suits insulators: a U favours moments, and an order of charges or orbitals that would open a gap can be missed.", "The ground state leaves out spin–orbit coupling, which is strong on Rh, and can change or remove the moments, and with them the order and any gap."]}, "run_times": {"this_property": ["r²SCAN single point with force-theorem magnetic anisotropy, 2 runs (20 atoms, 6×6×6 k-mesh, spin-polarised): 38 to 39 s each on 16 vCPUs (Intel Xeon)."]}}